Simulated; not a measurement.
{"formula": "Mg2Ge", "space_group": "Fm-3m", "property": "surface energy and band edges", "of": {"face": "(1 1 0)", "termination": "Mg2Ge, with Mg2Ge at 2.25 Å beneath it as cut"}, "method": {"name": "r²SCAN on a slab, with HSE06 for the band edges that are marked so", "program": "dft", "known_error": "In our tests on ten faces, ionisation energies were on average 0.4 eV off in HSE06 and 0.8 in r²SCAN, and up to 1.1 and 1.7 too low (MgO), and seven faces' affinities 0.3 and 0.4 eV off on average, and up to 0.9 and 1.2; the surface energy is untested."}, "notes": ["The cut breaks 14.0 Mg–Ge (2.76 Å) and 14.0 Mg–Mg (3.18 Å) bonds per nm², for the two new faces together.", "The Mg–Mg pairs were taken for bonds by their distances alone. Here those atoms are at most weakly bonded to each other, so those pairs are better read as contacts.", "The slab is bare and stoichiometric. A learned potential (PET-OMat) chose its cut and starting positions, from which r²SCAN relaxed it, with its middle held. A reconstruction may have been missed."], "caution": "The crystal's structure or ground state is in some doubt; see the notes after the results.", "structure": {"cell": {"a": 6.367}, "sites": [["Mg", "8c", 0.25, 0.25, 0.25], ["Ge", "4a", 0, 0, 0]], "relaxed_in": "r²SCAN", "starting_structure": "a measured one from the Crystallography Open Database", "slab": {"atoms": 30, "thickness_A": 22.5, "surface_cell": {"a": 4.5, "b": 6.37, "gamma": 90.0}}}, "values": {"surface_energy_J_per_m2": 0.88, "ionisation_energy_eV": 4.03, "electron_affinity_eV": 3.59, "ionisation_energy_hse06_eV": 4.09, "electron_affinity_hse06_eV": 3.58, "gap_at_face_eV": 0.44, "tensile_surface_stress_averaged_over_directions_N_per_m": 0.4, "outer_atoms_move_out_from_slab_middle_A": {"Mg": -0.1, "Ge": 0.04}}, "ground_state": {"method": "r²SCAN", "program": "dft", "energy_above_hull_meV_per_atom": 0, "magnetic_order": "none"}, "notes_on_the_results": {"notes": ["Another cut of this face gives 0.84 J/m².", "The remaining notes are on the crystal's structure and ground state.", "In r²SCAN, a gap as narrow as this crystal's is often half the real one, or less."]}, "run_times": {"this_property": ["The learned potential PET-OMat, first guess at the structure, which DFT may not use (3 atoms): 14 s on 4 vCPUs (AMD EPYC).", "The learned potential PET-OMat, screening and relaxations of candidate slabs, 3 runs (at most 128 atoms): from 31 s (1 face) to 71 s (8 faces) on 16 vCPUs, summing to 2.3 min.", "r²SCAN relaxation in a fixed cell (12 atoms, 25 k-points, cell with vacuum, 3 steps): 20 s on 4 vCPUs (AMD EPYC).", "r²SCAN relaxation in a fixed cell, 7 runs (cell with vacuum): from 20 s (18 atoms, 25 k-points, 4 steps) to 4.6 min (60 atoms, 10 k-points, 3 steps) on 16 vCPUs, summing to 10 min.", "r²SCAN single point, 9 runs: from 3 s (3 atoms, 490 k-points) to 36 s (21 atoms, 35 k-points, cell with vacuum) on 4 vCPUs (AMD EPYC), summing to 2.0 min.", "r²SCAN single point, 7 runs (cell with vacuum): from 12 s (30 atoms, 8 k-points) to 2.0 min (60 atoms, 21 k-points) on 16 vCPUs, summing to 5.4 min.", "r²SCAN single point with band energies, 4 runs (cell with vacuum): from 8 s (18 atoms, 49 k-points, bands at 12 k-points) to 3.5 min (60 atoms, 21 k-points, bands at 18 k-points) on 16 vCPUs, summing to 5.1 min.", "r²SCAN single point with band energies, 2 runs (3 atoms, bands at 1 k-point): 2 s (6×6×6 k-mesh) and 2 s (7×7×7 k-mesh) on 4 vCPUs (AMD EPYC).", "HSE06 single point with band energies (3 atoms, 6×6×6 k-mesh, bands at 1 k-point): 8 s on 16 vCPUs (Intel Xeon).", "HSE06 single point, 4 runs (cell with vacuum): from 21 s (12 atoms, 16 k-points) to 42 min (42 atoms, 8 k-points) on 16 vCPUs, summing to 67 min.", "Together these used 24 vCPU-hours.", "These runs were for 4 cuts of its faces together."]}}